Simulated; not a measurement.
{"series": "Selective deposition: each precursor on α-cristobalite SiO₂(101) with 4.9 single silanols per nm²", "what_changes": "the precursor", "about": "These values are gathered from the members' own records, and the series may have further members that aren't given here. A pair of members is compared in the methods that have both. The methods disagree on it if two put it in opposite orders, each by more than any stated margin, and it's otherwise too close to tell if one is within that margin. Signs are counted likewise. A percentage is null where the mean size is within the margin. Agreement between methods doesn't show that they're right.", "quantities": [{"quantity": "the whole molecule's adsorption energy, in eV", "methods_and_checks": ["Plane-wave PAW DFT on slabs in the DFT code. Learned potentials proposed the structures, r²SCAN+rVV10 converged them, and any other method is a single point on those. Energies have no zero-point terms. The fastest of the searched reactions is taken for each member, by transition-state theory at 250 °C and 10 Pa, so its sort can change along the series. No rate can exceed the gas's collisions with a site. A star marks what is bound to the surface, and an amorphous face is one small patch, whose sites may not be typical. A product can fall back until its by-product leaves, or until a further step uses it up, which is assumed to take a second. An H atom that splits off an arriving molecule on a metal is assumed not to return. This method's transition states missed our check against measurements: r²SCAN+rVV10 put 18 of 19, mostly of small molecules on silicon and metals, lower against the gas than experiments do, and was off by 0.38 eV on average (76% of their mean size, or 3.7 decades in a rate at 250 °C), and rev-vdW-DF2 by 0.30 eV (59%). A second check judged r²SCAN+rVV10's mean errors by pass marks that we fixed beforehand. Its measurements are mostly of small molecules, and its desorptions mostly of weakly bound ones, near 200 K. The 55 free-energy barriers to desorption from metals were 22% off, mostly too high, which passes, but is no better than guessing one value for all (rev-vdW-DF2 was 30% off, mostly too low, and misses). Without Au and Ag r²SCAN+rVV10's error is 32%, which would miss. The 31 on bare oxides and graphite were 18% off, which passes (rev-vdW-DF2 was 29% off, and misses). The 20 prefactors of desorption were 1.5 decades off, mostly too high, which only just passes, but is no better than guessing one value for all. The 16 free-energy barriers to a first reaction on metals were 26% off, mostly too low, which misses (rev-vdW-DF2 was 26% off, mostly too low, and misses). The 14 free-energy barriers to a layer's decomposition on metals were 51% off, mostly too high, which misses, and is no better than guessing one value for all (rev-vdW-DF2 was 50% off, and misses). The worst was four times too high, in a perfect layer that left its fragments no free site, and 3 more layers gave no value. The 10 chances that a precursor reacts at a collision were 4.2 decades off, too high in 8, which misses, and is no better than guessing one value for all (rev-vdW-DF2 was 4.0 decades off, too high in 8, and misses). About half of those references are our estimates from the dose that saturates a face, whereas the calculation is for its best site. The 12 chances that H₂ or CH₄ reacts at a collision with a metal were 1.6 decades off, too high in 12, which passes (rev-vdW-DF2 was 1.0 decades off, too high in 10, and passes). The 43 full layers' densities were 27% off, which misses. On metals the outcome was right for 42 of 43 molecules that react on heating, and 18 of 27 that leave whole, which misses. Another 5 of its slowest cases hadn't ended. No rate was checked for a precursor of Mo, Ru or Hf, on a native oxide, or for any precursor on a layer. These are calculated steps on ideal slabs, and no forecast of whether or where a film grows, even where the methods agree. A rule that we built on such steps called 22 of 50 published cases of selective deposition rightly (44%), where always saying “no selectivity” gets 25."], "members": [{"member": "Hf(MeCp)₂Me(OMe) [methoxo(methyl)bis(methylcyclopentadienyl)hafnium]", "r²SCAN+rVV10": -1.13, "rev-vdW-DF2": -1.0, "optB88-vdW": -1.31, "HSE06-D3(BJ)": -1.23, "ωB97M-V": -1.19}, {"member": "HfCl₄ [hafnium tetrachloride]", "r²SCAN+rVV10": -1.19, "rev-vdW-DF2": -0.92, "optB88-vdW": -1.13, "HSE06-D3(BJ)": -1.22, "ωB97M-V": -1.25}, {"member": "HfCp(NMe₂)₃ [(cyclopentadienyl)tris(dimethylamido)hafnium]", "r²SCAN+rVV10": -1.15, "rev-vdW-DF2": -1.0, "optB88-vdW": -1.29, "HSE06-D3(BJ)": -1.18, "ωB97M-V": -1.13}, {"member": "Mo(CO)₆ [hexacarbonylmolybdenum]", "r²SCAN+rVV10": -0.55, "rev-vdW-DF2": -0.43, "optB88-vdW": -0.67, "HSE06-D3(BJ)": -0.61, "ωB97M-V": -0.57}, {"member": "Mo(PhEt)₂ [bis(ethylbenzene)molybdenum]", "r²SCAN+rVV10": -1.02, "rev-vdW-DF2": -0.87, "optB88-vdW": -1.21, "HSE06-D3(BJ)": -1.12, "ωB97M-V": -1.11}, {"member": "MoCl₅ [molybdenum pentachloride]", "note": "One of the face's protons moved to, or well towards, another atom under the bound molecule. The binding includes that, and no barrier to it was searched for.", "r²SCAN+rVV10": -1.05, "rev-vdW-DF2": -0.86, "optB88-vdW": -1.07, "HSE06-D3(BJ)": -1.16}, {"member": "MoOCl₄ [tetrachlorooxomolybdenum]", "r²SCAN+rVV10": -0.94, "rev-vdW-DF2": -0.76, "optB88-vdW": -0.99, "HSE06-D3(BJ)": -1.0, "ωB97M-V": -0.97}, {"member": "Ru(PhEt)(Et-chd) [(1-ethyl-1,4-cyclohexadiene)(ethylbenzene)ruthenium]", "r²SCAN+rVV10": -1.02, "rev-vdW-DF2": -0.84, "optB88-vdW": -1.16, "HSE06-D3(BJ)": -1.07, "ωB97M-V": -1.08}, {"member": "Ru(tmm)(CO)₃ [tricarbonyl(trimethylenemethane)ruthenium]", "r²SCAN+rVV10": -0.59, "rev-vdW-DF2": -0.5, "optB88-vdW": -0.7, "HSE06-D3(BJ)": -0.66, "ωB97M-V": -0.59}, {"member": "RuCp₂ [bis(cyclopentadienyl)ruthenium]", "r²SCAN+rVV10": -0.84, "rev-vdW-DF2": -0.69, "optB88-vdW": -0.93, "HSE06-D3(BJ)": -0.89, "ωB97M-V": -0.87}, {"member": "RuO₄ [ruthenium tetroxide]", "r²SCAN+rVV10": -0.45, "optB88-vdW": -0.48, "HSE06-D3(BJ)": -0.47, "ωB97M-V": -0.42}]}, {"quantity": "the energy of the fastest reaction's top, from the reactants, in eV", "methods_and_checks": ["Plane-wave PAW DFT on slabs in the DFT code. Learned potentials proposed the structures, r²SCAN+rVV10 converged them, and any other method is a single point on those. Energies have no zero-point terms. The fastest of the searched reactions is taken for each member, by transition-state theory at 250 °C and 10 Pa, so its sort can change along the series. No rate can exceed the gas's collisions with a site. A star marks what is bound to the surface, and an amorphous face is one small patch, whose sites may not be typical. A product can fall back until its by-product leaves, or until a further step uses it up, which is assumed to take a second. An H atom that splits off an arriving molecule on a metal is assumed not to return. This method's transition states missed our check against measurements: r²SCAN+rVV10 put 18 of 19, mostly of small molecules on silicon and metals, lower against the gas than experiments do, and was off by 0.38 eV on average (76% of their mean size, or 3.7 decades in a rate at 250 °C), and rev-vdW-DF2 by 0.30 eV (59%). A second check judged r²SCAN+rVV10's mean errors by pass marks that we fixed beforehand. Its measurements are mostly of small molecules, and its desorptions mostly of weakly bound ones, near 200 K. The 55 free-energy barriers to desorption from metals were 22% off, mostly too high, which passes, but is no better than guessing one value for all (rev-vdW-DF2 was 30% off, mostly too low, and misses). Without Au and Ag r²SCAN+rVV10's error is 32%, which would miss. The 31 on bare oxides and graphite were 18% off, which passes (rev-vdW-DF2 was 29% off, and misses). The 20 prefactors of desorption were 1.5 decades off, mostly too high, which only just passes, but is no better than guessing one value for all. The 16 free-energy barriers to a first reaction on metals were 26% off, mostly too low, which misses (rev-vdW-DF2 was 26% off, mostly too low, and misses). The 14 free-energy barriers to a layer's decomposition on metals were 51% off, mostly too high, which misses, and is no better than guessing one value for all (rev-vdW-DF2 was 50% off, and misses). The worst was four times too high, in a perfect layer that left its fragments no free site, and 3 more layers gave no value. The 10 chances that a precursor reacts at a collision were 4.2 decades off, too high in 8, which misses, and is no better than guessing one value for all (rev-vdW-DF2 was 4.0 decades off, too high in 8, and misses). About half of those references are our estimates from the dose that saturates a face, whereas the calculation is for its best site. The 12 chances that H₂ or CH₄ reacts at a collision with a metal were 1.6 decades off, too high in 12, which passes (rev-vdW-DF2 was 1.0 decades off, too high in 10, and passes). The 43 full layers' densities were 27% off, which misses. On metals the outcome was right for 42 of 43 molecules that react on heating, and 18 of 27 that leave whole, which misses. Another 5 of its slowest cases hadn't ended. No rate was checked for a precursor of Mo, Ru or Hf, on a native oxide, or for any precursor on a layer. These are calculated steps on ideal slabs, and no forecast of whether or where a film grows, even where the methods agree. A rule that we built on such steps called 22 of 50 published cases of selective deposition rightly (44%), where always saying “no selectivity” gets 25."], "members": [{"member": "Hf(MeCp)₂Me(OMe) [methoxo(methyl)bis(methylcyclopentadienyl)hafnium]", "note": "O–H* + Hf(MeCp)₂Me(OMe) → O–Hf(MeCp)₂Me* + MeOH.", "r²SCAN+rVV10": -0.8, "rev-vdW-DF2": -0.65, "optB88-vdW": -0.97, "HSE06-D3(BJ)": -0.83, "ωB97M-V": -0.81}, {"member": "HfCl₄ [hafnium tetrachloride]", "note": "O–H* + HfCl₄ → O–HfCl₃* + HCl. In r²SCAN+rVV10 its products lie 0.33 eV above that top, which can matter more to its rate.", "r²SCAN+rVV10": -0.8, "rev-vdW-DF2": -0.62, "optB88-vdW": -0.8, "HSE06-D3(BJ)": -0.91, "ωB97M-V": -0.72}, {"member": "HfCp(NMe₂)₃ [(cyclopentadienyl)tris(dimethylamido)hafnium]", "note": "O–H* + HfCp(NMe₂)₃ → O–Hf(C₅H₅)(NMe₂)₂* + HNMe₂. Another proposed path, which might be lower, came to nothing in DFT.", "r²SCAN+rVV10": -1.04, "rev-vdW-DF2": -0.93, "optB88-vdW": -1.19, "HSE06-D3(BJ)": -1.07, "ωB97M-V": -0.98}, {"member": "Mo(CO)₆ [hexacarbonylmolybdenum]", "note": "Mo(CO)₆ → Mo(CO)₅* + CO.", "r²SCAN+rVV10": 0.76, "rev-vdW-DF2": 0.9, "optB88-vdW": 0.62, "HSE06-D3(BJ)": 0.73, "ωB97M-V": 0.75}, {"member": "Mo(PhEt)₂ [bis(ethylbenzene)molybdenum]", "note": "O–H* + Mo(PhEt)₂ → O–Mo(PhEt)(PhEt·H)*. ", "r²SCAN+rVV10": 0.38, "rev-vdW-DF2": 0.54, "optB88-vdW": 0.15, "HSE06-D3(BJ)": 0.52, "ωB97M-V": 0.69}, {"member": "MoCl₅ [molybdenum pentachloride]", "note": "O–H* + MoCl₅ → O–MoCl₄* + HCl. Its path starts from a form in which a proton has moved. The one way there that DFT traced has a saddle above the rest of its path, at about -0.44 eV in r²SCAN+rVV10. The bound molecule lies behind that too, so it counts in the rate from the gas, but not in the barrier from there. Another way might be lower. In r²SCAN+rVV10 its products lie 0.46 eV above that top, which can matter more to its rate. One of the face's protons moved to, or well towards, another atom under the bound molecule. The binding includes that, and no barrier to it was searched for.", "r²SCAN+rVV10": -0.99, "rev-vdW-DF2": -0.82, "optB88-vdW": -1.03, "HSE06-D3(BJ)": -1.08}, {"member": "MoOCl₄ [tetrachlorooxomolybdenum]", "note": "O–H* + MoOCl₄ → O–MoOCl₃* + HCl. Another proposed path, which might be lower, came to nothing in DFT. Another reaction is quicker, but mostly turns back (O–H* + MoOCl₄ → O–MoCl₄(OH)*).", "r²SCAN+rVV10": -0.15, "rev-vdW-DF2": -0.02, "optB88-vdW": -0.21, "HSE06-D3(BJ)": -0.19, "ωB97M-V": -0.05}, {"member": "Ru(PhEt)(Et-chd) [(1-ethyl-1,4-cyclohexadiene)(ethylbenzene)ruthenium]", "note": "Ru(PhEt)(Et-chd) → Ru(PhEt)* + Et-chd, with further changes of bonds. One of its bonds parts where no saddle was located, so its saddle is that of another stage. Its saddle is very loose, or another motion's. Bonds other than its own changed too, and the energies include that. Another reaction is quicker, but mostly turns back (O–H* + Ru(PhEt)(Et-chd) → O–Ru(PhEt)(Et-chd·H)*). ", "r²SCAN+rVV10": 0.84, "rev-vdW-DF2": 1.0, "optB88-vdW": 0.58, "HSE06-D3(BJ)": 0.97, "ωB97M-V": 0.76}, {"member": "Ru(tmm)(CO)₃ [tricarbonyl(trimethylenemethane)ruthenium]", "note": "O–H* + Ru(tmm)(CO)₃ → O–Ru(CO)₃(tmm·H)*. Its saddle is very loose, or another motion's.", "r²SCAN+rVV10": 0.51, "rev-vdW-DF2": 0.6, "optB88-vdW": 0.36, "HSE06-D3(BJ)": 0.57, "ωB97M-V": 0.74}, {"member": "RuCp₂ [bis(cyclopentadienyl)ruthenium]", "note": "O–H* + RuCp₂ → O–Ru(C₅H₅)* + CpH. Its rate, and any one energy for its whole equation, let the by-product leave as the product takes its settled form, which has more bonds to the face. No barrier to that was searched for, so the rate is an upper limit. In r²SCAN+rVV10 its products lie 0.96 eV above that top, which can matter more to its rate.", "r²SCAN+rVV10": 1.03, "rev-vdW-DF2": 1.01, "optB88-vdW": 0.72, "HSE06-D3(BJ)": 1.19, "ωB97M-V": 1.23}, {"member": "RuO₄ [ruthenium tetroxide]", "note": "O–H* + RuO₄ → O–RuO₃(OH)*.", "r²SCAN+rVV10": 0.83, "rev-vdW-DF2": 0.89, "optB88-vdW": 0.78, "HSE06-D3(BJ)": 0.95, "ωB97M-V": 1.09}]}, {"quantity": "the fastest reaction's barrier from the bound molecule, in eV", "methods_and_checks": ["Plane-wave PAW DFT on slabs in the DFT code. Learned potentials proposed the structures, r²SCAN+rVV10 converged them, and any other method is a single point on those. Energies have no zero-point terms. The fastest of the searched reactions is taken for each member, by transition-state theory at 250 °C and 10 Pa, so its sort can change along the series. No rate can exceed the gas's collisions with a site. A star marks what is bound to the surface, and an amorphous face is one small patch, whose sites may not be typical. A product can fall back until its by-product leaves, or until a further step uses it up, which is assumed to take a second. An H atom that splits off an arriving molecule on a metal is assumed not to return. This method's transition states missed our check against measurements: r²SCAN+rVV10 put 18 of 19, mostly of small molecules on silicon and metals, lower against the gas than experiments do, and was off by 0.38 eV on average (76% of their mean size, or 3.7 decades in a rate at 250 °C), and rev-vdW-DF2 by 0.30 eV (59%). A second check judged r²SCAN+rVV10's mean errors by pass marks that we fixed beforehand. Its measurements are mostly of small molecules, and its desorptions mostly of weakly bound ones, near 200 K. The 55 free-energy barriers to desorption from metals were 22% off, mostly too high, which passes, but is no better than guessing one value for all (rev-vdW-DF2 was 30% off, mostly too low, and misses). Without Au and Ag r²SCAN+rVV10's error is 32%, which would miss. The 31 on bare oxides and graphite were 18% off, which passes (rev-vdW-DF2 was 29% off, and misses). The 20 prefactors of desorption were 1.5 decades off, mostly too high, which only just passes, but is no better than guessing one value for all. The 16 free-energy barriers to a first reaction on metals were 26% off, mostly too low, which misses (rev-vdW-DF2 was 26% off, mostly too low, and misses). The 14 free-energy barriers to a layer's decomposition on metals were 51% off, mostly too high, which misses, and is no better than guessing one value for all (rev-vdW-DF2 was 50% off, and misses). The worst was four times too high, in a perfect layer that left its fragments no free site, and 3 more layers gave no value. The 10 chances that a precursor reacts at a collision were 4.2 decades off, too high in 8, which misses, and is no better than guessing one value for all (rev-vdW-DF2 was 4.0 decades off, too high in 8, and misses). About half of those references are our estimates from the dose that saturates a face, whereas the calculation is for its best site. The 12 chances that H₂ or CH₄ reacts at a collision with a metal were 1.6 decades off, too high in 12, which passes (rev-vdW-DF2 was 1.0 decades off, too high in 10, and passes). The 43 full layers' densities were 27% off, which misses. On metals the outcome was right for 42 of 43 molecules that react on heating, and 18 of 27 that leave whole, which misses. Another 5 of its slowest cases hadn't ended. No rate was checked for a precursor of Mo, Ru or Hf, on a native oxide, or for any precursor on a layer. These are calculated steps on ideal slabs, and no forecast of whether or where a film grows, even where the methods agree. A rule that we built on such steps called 22 of 50 published cases of selective deposition rightly (44%), where always saying “no selectivity” gets 25."], "members": [{"member": "Hf(MeCp)₂Me(OMe) [methoxo(methyl)bis(methylcyclopentadienyl)hafnium]", "note": "O–H* + Hf(MeCp)₂Me(OMe) → O–Hf(MeCp)₂Me* + MeOH.", "rev-vdW-DF2": 0.35, "optB88-vdW": 0.34, "ωB97M-V": 0.38}, {"member": "HfCl₄ [hafnium tetrachloride]", "note": "O–H* + HfCl₄ → O–HfCl₃* + HCl. In r²SCAN+rVV10 its products lie 0.33 eV above that top, which can matter more to its rate.", "rev-vdW-DF2": 0.3, "HSE06-D3(BJ)": 0.31, "ωB97M-V": 0.53}, {"member": "HfCp(NMe₂)₃ [(cyclopentadienyl)tris(dimethylamido)hafnium]", "note": "O–H* + HfCp(NMe₂)₃ → O–Hf(C₅H₅)(NMe₂)₂* + HNMe₂. Another proposed path, which might be lower, came to nothing in DFT.", "r²SCAN+rVV10": 0.11, "rev-vdW-DF2": 0.08, "optB88-vdW": 0.1, "HSE06-D3(BJ)": 0.11, "ωB97M-V": 0.15}, {"member": "Mo(CO)₆ [hexacarbonylmolybdenum]", "note": "Mo(CO)₆ → Mo(CO)₅* + CO.", "r²SCAN+rVV10": 1.31, "rev-vdW-DF2": 1.33, "optB88-vdW": 1.29, "HSE06-D3(BJ)": 1.34, "ωB97M-V": 1.32}, {"member": "Mo(PhEt)₂ [bis(ethylbenzene)molybdenum]", "note": "O–H* + Mo(PhEt)₂ → O–Mo(PhEt)(PhEt·H)*. ", "r²SCAN+rVV10": 1.4, "rev-vdW-DF2": 1.41, "optB88-vdW": 1.36, "HSE06-D3(BJ)": 1.64, "ωB97M-V": 1.8}, {"member": "MoCl₅ [molybdenum pentachloride]", "note": "O–H* + MoCl₅ → O–MoCl₄* + HCl. Its path starts from a form in which a proton has moved. The one way there that DFT traced has a saddle above the rest of its path, at about -0.44 eV in r²SCAN+rVV10. The bound molecule lies behind that too, so it counts in the rate from the gas, but not in the barrier from there. Another way might be lower. In r²SCAN+rVV10 its products lie 0.46 eV above that top, which can matter more to its rate. One of the face's protons moved to, or well towards, another atom under the bound molecule. The binding includes that, and no barrier to it was searched for.", "r²SCAN+rVV10": 0.06, "rev-vdW-DF2": 0.04, "optB88-vdW": 0.04, "HSE06-D3(BJ)": 0.08}, {"member": "MoOCl₄ [tetrachlorooxomolybdenum]", "note": "O–H* + MoOCl₄ → O–MoOCl₃* + HCl. Another proposed path, which might be lower, came to nothing in DFT. Another reaction is quicker, but mostly turns back (O–H* + MoOCl₄ → O–MoCl₄(OH)*).", "r²SCAN+rVV10": 0.78, "rev-vdW-DF2": 0.74, "optB88-vdW": 0.77, "HSE06-D3(BJ)": 0.81, "ωB97M-V": 0.92}, {"member": "Ru(PhEt)(Et-chd) [(1-ethyl-1,4-cyclohexadiene)(ethylbenzene)ruthenium]", "note": "Ru(PhEt)(Et-chd) → Ru(PhEt)* + Et-chd, with further changes of bonds. One of its bonds parts where no saddle was located, so its saddle is that of another stage. Its saddle is very loose, or another motion's. Bonds other than its own changed too, and the energies include that. Another reaction is quicker, but mostly turns back (O–H* + Ru(PhEt)(Et-chd) → O–Ru(PhEt)(Et-chd·H)*). ", "r²SCAN+rVV10": 1.85, "rev-vdW-DF2": 1.84, "optB88-vdW": 1.74, "HSE06-D3(BJ)": 2.04, "ωB97M-V": 1.85}, {"member": "Ru(tmm)(CO)₃ [tricarbonyl(trimethylenemethane)ruthenium]", "note": "O–H* + Ru(tmm)(CO)₃ → O–Ru(CO)₃(tmm·H)*. Its saddle is very loose, or another motion's.", "r²SCAN+rVV10": 1.1, "rev-vdW-DF2": 1.1, "optB88-vdW": 1.07, "HSE06-D3(BJ)": 1.22, "ωB97M-V": 1.33}, {"member": "RuCp₂ [bis(cyclopentadienyl)ruthenium]", "note": "O–H* + RuCp₂ → O–Ru(C₅H₅)* + CpH. Its rate, and any one energy for its whole equation, let the by-product leave as the product takes its settled form, which has more bonds to the face. No barrier to that was searched for, so the rate is an upper limit. In r²SCAN+rVV10 its products lie 0.96 eV above that top, which can matter more to its rate.", "r²SCAN+rVV10": 1.87, "rev-vdW-DF2": 1.71, "optB88-vdW": 1.66, "HSE06-D3(BJ)": 2.08, "ωB97M-V": 2.1}, {"member": "RuO₄ [ruthenium tetroxide]", "note": "O–H* + RuO₄ → O–RuO₃(OH)*.", "r²SCAN+rVV10": 1.28, "rev-vdW-DF2": 1.22, "optB88-vdW": 1.26, "HSE06-D3(BJ)": 1.42, "ωB97M-V": 1.51}]}, {"quantity": "the fastest reaction's effective free-energy barrier G at 250 °C and 10 Pa, in eV, such that its rate for a site is (kT/h) exp(−G/kT)", "methods_and_checks": ["Plane-wave PAW DFT on slabs in the DFT code. Learned potentials proposed the structures, r²SCAN+rVV10 converged them, and any other method is a single point on those. Energies have no zero-point terms. The fastest of the searched reactions is taken for each member, by transition-state theory at 250 °C and 10 Pa, so its sort can change along the series. No rate can exceed the gas's collisions with a site. A star marks what is bound to the surface, and an amorphous face is one small patch, whose sites may not be typical. A product can fall back until its by-product leaves, or until a further step uses it up, which is assumed to take a second. An H atom that splits off an arriving molecule on a metal is assumed not to return. This method's transition states missed our check against measurements: r²SCAN+rVV10 put 18 of 19, mostly of small molecules on silicon and metals, lower against the gas than experiments do, and was off by 0.38 eV on average (76% of their mean size, or 3.7 decades in a rate at 250 °C), and rev-vdW-DF2 by 0.30 eV (59%). A second check judged r²SCAN+rVV10's mean errors by pass marks that we fixed beforehand. Its measurements are mostly of small molecules, and its desorptions mostly of weakly bound ones, near 200 K. The 55 free-energy barriers to desorption from metals were 22% off, mostly too high, which passes, but is no better than guessing one value for all (rev-vdW-DF2 was 30% off, mostly too low, and misses). Without Au and Ag r²SCAN+rVV10's error is 32%, which would miss. The 31 on bare oxides and graphite were 18% off, which passes (rev-vdW-DF2 was 29% off, and misses). The 20 prefactors of desorption were 1.5 decades off, mostly too high, which only just passes, but is no better than guessing one value for all. The 16 free-energy barriers to a first reaction on metals were 26% off, mostly too low, which misses (rev-vdW-DF2 was 26% off, mostly too low, and misses). The 14 free-energy barriers to a layer's decomposition on metals were 51% off, mostly too high, which misses, and is no better than guessing one value for all (rev-vdW-DF2 was 50% off, and misses). The worst was four times too high, in a perfect layer that left its fragments no free site, and 3 more layers gave no value. The 10 chances that a precursor reacts at a collision were 4.2 decades off, too high in 8, which misses, and is no better than guessing one value for all (rev-vdW-DF2 was 4.0 decades off, too high in 8, and misses). About half of those references are our estimates from the dose that saturates a face, whereas the calculation is for its best site. The 12 chances that H₂ or CH₄ reacts at a collision with a metal were 1.6 decades off, too high in 12, which passes (rev-vdW-DF2 was 1.0 decades off, too high in 10, and passes). The 43 full layers' densities were 27% off, which misses. On metals the outcome was right for 42 of 43 molecules that react on heating, and 18 of 27 that leave whole, which misses. Another 5 of its slowest cases hadn't ended. No rate was checked for a precursor of Mo, Ru or Hf, on a native oxide, or for any precursor on a layer. These are calculated steps on ideal slabs, and no forecast of whether or where a film grows, even where the methods agree. A rule that we built on such steps called 22 of 50 published cases of selective deposition rightly (44%), where always saying “no selectivity” gets 25."], "members": [{"member": "Hf(MeCp)₂Me(OMe) [methoxo(methyl)bis(methylcyclopentadienyl)hafnium]", "note": "O–H* + Hf(MeCp)₂Me(OMe) → O–Hf(MeCp)₂Me* + MeOH. In r²SCAN+rVV10 that rate is 10^2.6 s⁻¹.", "r²SCAN+rVV10": 1.09, "rev-vdW-DF2": 1.23, "optB88-vdW": 0.95, "HSE06-D3(BJ)": 1.05, "ωB97M-V": 1.08}, {"member": "HfCl₄ [hafnium tetrachloride]", "note": "O–H* + HfCl₄ → O–HfCl₃* + HCl. In r²SCAN+rVV10 its products lie 0.33 eV above that top, which can matter more to its rate. In r²SCAN+rVV10 that rate is 10^4.1 s⁻¹.", "r²SCAN+rVV10": 0.93, "rev-vdW-DF2": 0.93, "optB88-vdW": 0.93, "HSE06-D3(BJ)": 0.93, "ωB97M-V": 0.93}, {"member": "HfCp(NMe₂)₃ [(cyclopentadienyl)tris(dimethylamido)hafnium]", "note": "O–H* + HfCp(NMe₂)₃ → O–Hf(C₅H₅)(NMe₂)₂* + HNMe₂. Another proposed path, which might be lower, came to nothing in DFT. In r²SCAN+rVV10 that rate is 10^4.1 s⁻¹.", "r²SCAN+rVV10": 0.93, "rev-vdW-DF2": 0.93, "optB88-vdW": 0.93, "HSE06-D3(BJ)": 0.93, "ωB97M-V": 0.93}, {"member": "Mo(CO)₆ [hexacarbonylmolybdenum]", "note": "Mo(CO)₆ → Mo(CO)₅* + CO. In r²SCAN+rVV10 that rate is 10^-7.8 s⁻¹.", "r²SCAN+rVV10": 2.16, "rev-vdW-DF2": 2.3, "optB88-vdW": 2.02, "HSE06-D3(BJ)": 2.13, "ωB97M-V": 2.15}, {"member": "Mo(PhEt)₂ [bis(ethylbenzene)molybdenum]", "note": "O–H* + Mo(PhEt)₂ → O–Mo(PhEt)(PhEt·H)*. No value is given, since a reaction is crossed far faster than any lasts, so that the rate would rest on what happens next. "}, {"member": "MoCl₅ [molybdenum pentachloride]", "note": "O–H* + MoCl₅ → O–MoCl₄* + HCl. Its path starts from a form in which a proton has moved. The one way there that DFT traced has a saddle above the rest of its path, at about -0.44 eV in r²SCAN+rVV10. The bound molecule lies behind that too, so it counts in the rate from the gas, but not in the barrier from there. Another way might be lower. In r²SCAN+rVV10 its products lie 0.46 eV above that top, which can matter more to its rate. In r²SCAN+rVV10 that rate is 10^2.2 s⁻¹. One of the face's protons moved to, or well towards, another atom under the bound molecule. The binding includes that, and no barrier to it was searched for.", "r²SCAN+rVV10": 1.13, "rev-vdW-DF2": 1.31, "optB88-vdW": 1.09, "HSE06-D3(BJ)": 1.08}, {"member": "MoOCl₄ [tetrachlorooxomolybdenum]", "note": "O–H* + MoOCl₄ → O–MoOCl₃* + HCl. Another proposed path, which might be lower, came to nothing in DFT. Another reaction is quicker, but mostly turns back (O–H* + MoOCl₄ → O–MoCl₄(OH)*). In r²SCAN+rVV10 that rate is 10^1.4 s⁻¹.", "r²SCAN+rVV10": 1.2, "rev-vdW-DF2": 1.34, "optB88-vdW": 1.14, "HSE06-D3(BJ)": 1.17, "ωB97M-V": 1.3}, {"member": "Ru(PhEt)(Et-chd) [(1-ethyl-1,4-cyclohexadiene)(ethylbenzene)ruthenium]", "note": "Ru(PhEt)(Et-chd) → Ru(PhEt)* + Et-chd, with further changes of bonds. One of its bonds parts where no saddle was located, so its saddle is that of another stage. Its saddle is very loose, or another motion's. Bonds other than its own changed too, and the energies include that. Another reaction is quicker, but mostly turns back (O–H* + Ru(PhEt)(Et-chd) → O–Ru(PhEt)(Et-chd·H)*). In r²SCAN+rVV10 that rate is 10^-10.8 s⁻¹. ", "r²SCAN+rVV10": 2.47, "rev-vdW-DF2": 2.64, "optB88-vdW": 2.22, "HSE06-D3(BJ)": 2.61, "ωB97M-V": 2.4}, {"member": "Ru(tmm)(CO)₃ [tricarbonyl(trimethylenemethane)ruthenium]", "note": "O–H* + Ru(tmm)(CO)₃ → O–Ru(CO)₃(tmm·H)*. Its saddle is very loose, or another motion's. In r²SCAN+rVV10 that rate is 10^-6.5 s⁻¹.", "r²SCAN+rVV10": 2.02, "rev-vdW-DF2": 2.14, "optB88-vdW": 1.88, "HSE06-D3(BJ)": 2.08, "ωB97M-V": 2.25}, {"member": "RuCp₂ [bis(cyclopentadienyl)ruthenium]", "note": "O–H* + RuCp₂ → O–Ru(C₅H₅)* + CpH. Its rate, and any one energy for its whole equation, let the by-product leave as the product takes its settled form, which has more bonds to the face. No barrier to that was searched for, so the rate is an upper limit. In r²SCAN+rVV10 its products lie 0.96 eV above that top, which can matter more to its rate. In r²SCAN+rVV10 that rate is 10^-13.6 s⁻¹.", "r²SCAN+rVV10": 2.77, "rev-vdW-DF2": 2.8, "optB88-vdW": 2.53, "HSE06-D3(BJ)": 2.82, "ωB97M-V": 2.78}, {"member": "RuO₄ [ruthenium tetroxide]", "note": "O–H* + RuO₄ → O–RuO₃(OH)*. No value is given, since a reaction is crossed far faster than any lasts, so that the rate would rest on what happens next."}]}]}